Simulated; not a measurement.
{"formula": "Ra3PI2", "space_group": "C2/m", "property": "relaxed structure and formation energy", "method": {"name": "r²SCAN+rVV10", "program": "dft", "known_error": "On compounds with a large volume per atom in our tests, it missed measured formation enthalpies by 0.06 eV per atom and volumes by 1.7% on average."}, "notes": ["The values with spin–orbit coupling rest on a further run, with no atom moved. All the others leave it out.", "The hull is built from a list of measured and predicted phases of these elements, in the same method. Most of those were relaxed by a learned potential and then loosely by DFT, which in a few left the potential's cell as it was.", "The states at the Fermi level are averaged over about 0.1 eV.", "A label such as Ra1 counts that element's sites, in the structure's order.", "The formation energy is relative to bcc Ra, black P (measured enthalpies usually start from red P or else from white P, which lies higher) and solid I₂.", "Our list of phases has no other structure of this formula, so none was compared.", "Nearly all the compounds of Ra from which the hull is built are copies of like elements' compounds, so a missing competing phase is likelier than usual.", "Radium has no stable isotope, so this crystal is radioactive."], "structure": {"cell": {"a": 8.541, "b": 14.737, "c": 8.804, "beta": 108.75}, "sites": [["Ra", "4i", 0.2904, 0, 0.7875], ["Ra", "8j", 0.2455, 0.3193, 0.7806], ["P", "4g", 0, 0.3318, 0], ["I", "2a", 0, 0, 0], ["I", "2d", 0, 0.5, 0.5], ["I", "4h", 0, 0.1557, 0.5]], "relaxed_in": "r²SCAN+rVV10", "before_relaxation": {"source": "a guess, made by putting other elements into another crystal's structure, with its cell estimated from like compounds, by learned potentials and a fit to DFT's volumes", "space_group": "C2/m", "cell": {"a": 8.605, "b": 14.949, "c": 9.021, "beta": 108.22}, "sites": [["Ra", "4i", 0.3054, 0, 0.8044], ["Ra", "8j", 0.2386, 0.3123, 0.7808], ["P", "4g", 0, 0.3265, 0], ["I", "2a", 0, 0, 0], ["I", "2d", 0, 0.5, 0.5], ["I", "4h", 0, 0.143, 0.5]]}}, "values": {"formation_energy_eV_per_atom": -1.54, "energy_above_hull_meV_per_atom": 25, "cohesive_energy_eV_per_atom": 3.45, "band_gap_eV": 0.0, "states_at_fermi_level_per_eV_per_atom": 0.46, "unenhanced_sommerfeld_coefficient_mJ_per_K2_per_mol_of_atoms": 1.08, "density_g_per_cm3": 6.1, "volume_Å3_per_atom": 43.72, "magnetic_order": "none", "formation_energy_with_spin_orbit_eV_per_atom": -1.53, "band_gap_with_spin_orbit_eV": 0.0, "states_at_fermi_level_with_spin_orbit_per_eV_per_atom": 0.46, "dimensions_of_bonding": 3, "is_polar": false, "nearest_neighbours_Å": {"Ra–P": 3.27, "Ra–I": 3.54}, "neighbours": {"Ra1": "2 P at 3.27 Å and 4 I (1 at 3.54, 1 at 3.55 and 2 at 3.71 Å) [RaP₂I₄ octahedron, angles 76 to 99°]", "Ra2": "2 P at 3.27 and 3.28 Å and 4 I at 3.59 to 3.80 Å [RaP₂I₄ octahedron, angles 80 to 97°]", "P": "6 Ra (4 at 3.27 and 2 at 3.28 Å)", "I1": "6 Ra (2 at 3.55 and 4 at 3.59 Å)", "I2": "6 Ra (2 at 3.54 and 4 at 3.78 Å)", "I3": "6 Ra (2 at 3.60, 2 at 3.71 and 2 at 3.80 Å)"}, "lowest_mixture_of_other_formulas": [{"formula": "Ra2PI", "space_group": "R-3m", "share_of_atoms": 0.667, "formation_energy_eV_per_atom": -1.573, "structure_is_by_analogy": true}, {"formula": "RaI2", "space_group": "Pnma", "share_of_atoms": 0.25, "formation_energy_eV_per_atom": -2.064, "structure_is_by_analogy": true}, {"formula": "Ra", "share_of_atoms": 0.083}], "energy_above_that_mixture_meV_per_atom": 25}, "notes_on_the_results": {"notes": ["DFT reaches this structure both by itself and after a learned potential has taken the relaxation's first steps. No distortion of lower symmetry was looked for, except any that an order of spins or orbitals brings, so the crystal may be unstable against one.", "Through its 2 P and 4 I, each Ra shares edges with 12 Ra, and corners with 6 Ra (Ra–P/I–Ra 169 to 180°).", "The relaxed crystal is itself among the listed phases, one built by analogy with a form of Ba₃PI₂.", "No moments survive from a start with parallel spins."]}, "run_times": {"relaxation_and_ground_state": ["The learned potential PET-MAD, first guess at the structure, which DFT may not use (12 atoms): 15 s on 4 vCPUs (AMD EPYC).", "r²SCAN+rVV10 single point, 4 runs (12 atoms): from 14 s (4×4×4 k-mesh, light settings) to 82 s (3×3×3 k-mesh, spin-polarised) on 16 vCPUs (Intel Xeon), summing to 3.2 min.", "r²SCAN+rVV10 relaxation, 4 runs (12 atoms): from 61 s (30 k-points, 4 steps) to 4.1 min (192 k-points, 4 steps) on 16 vCPUs (Intel Xeon), summing to 12 min.", "r²SCAN+rVV10 single point with band energies (12 atoms, 100 k-points, bands at 150 k-points): 71 s on 16 vCPUs (Intel Xeon).", "r²SCAN+rVV10 single point with density of states (12 atoms, 36 k-points, 288-point k-mesh for the density of states): 68 s on 16 vCPUs (Intel Xeon).", "r²SCAN+rVV10+SOC single point with density of states (12 atoms, 36 k-points, 288-point k-mesh for the density of states): 9.8 min on 16 vCPUs (Intel Xeon).", "Together these used 7.2 vCPU-hours."]}}